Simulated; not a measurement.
{"formula": "AsSe", "space_group": "P2_12_12_1", "property": "Bader charges", "method": {"name": "r²SCAN+rVV10, with Bader's analysis of the density", "program": "our DFT code", "known_error": "In our tests on over 100 crystals, our DFT code's and VASP's mean charges of an element differed by 0.01 e in the median, and by about 0.3 e at most, in perchlorates, where our DFT code's match a calculation with all the electrons."}, "notes": ["A Bader charge is not an oxidation state: in a salt it's usually smaller, and in an alloy it also counts how the atoms share the space.", "Our own script averages the atoms' charges, and gives any maximum of the density on a bond between two like atoms of a non-metal or metalloid to those atoms."], "caution": "The crystal's structure or ground state is in some doubt; see the notes after the results.", "values": {"mean_charges_e": {"As": 0.4, "Se": -0.4}, "mean_basin_volumes_Å3": {"As": 24.0, "Se": 31.3}}, "structure": {"cell": {"a": 5.803, "b": 6.967, "c": 10.94}, "sites": [["As", "4a", 0.0697, 0.1264, 0.1966], ["As", "4a", 0.2128, 0.584, 0.1401], ["Se", "4a", 0.101, 0.8795, 0.4329], ["Se", "4a", 0.1501, 0.6521, 0.789]], "relaxed_in": "r²SCAN+rVV10", "starting_structure": "a calculated one from the Alexandria database"}, "ground_state": {"method": "r²SCAN+rVV10", "program": "our DFT code", "energy_above_hull_meV_per_atom": 115, "magnetic_order": "none"}, "notes_on_the_results": {"notes": ["The remaining notes are on the crystal's structure and ground state.", "The crystal's relaxation moved far from the starting structure.", "Another structure of this formula, a measured one (COD 9013605) in space group P2_1/c, made of separate As₄Se₄ molecules, lies 110 meV per atom below the crystal.", "At its size, the gap in r²SCAN+rVV10 is typically 20 to 40% too narrow, by our tests, and can be under half the real one."]}, "run_times": {"this_property": ["Our DFT code, r²SCAN+rVV10 single point with Bader charges (16 atoms, 96 k-points): 23 s on 16 vCPUs (AMD EPYC)."]}}